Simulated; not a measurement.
{"formula": "Co2TiSi", "space_group": "Fm-3m", "property": "magnetic moments under pressure", "method": {"name": "r²SCAN, from cells of slightly less and more volume with the shape and atoms relaxed, at 0 K", "program": "dft", "known_error": "In our tests of r²SCAN on three strongly magnetic metals, the net moment's fall with pressure was within 12% of the measured one in two of them, but three times too small in YFe₂, and in 29 crystals whose d ln m/d ln V was 1 or more, another meta-GGA found no magnetic order in half, and typically differed by a factor of two in the rest."}, "notes": ["The remaining notes are on the crystal's structure and ground state.", "r²SCAN can give a metal moments that are too large, or that the real one lacks, and can choose the wrong order."], "structure": {"cell": {"a": 5.714}, "sites": [["Co", "8c", 0.25, 0.25, 0.25], ["Ti", "4a", 0, 0, 0], ["Si", "4b", 0.5, 0.5, 0.5]], "relaxed_in": "r²SCAN", "starting_structure": "a calculated one from the Materials Project"}, "values": {"log_moment_slope_with_log_volume": 1.29, "hydrostatic_bulk_modulus_GPa": 217}, "ground_state": {"method": "r²SCAN", "program": "dft", "energy_above_hull_meV_per_atom": 0, "magnetic_order": "ferromagnetic"}, "notes_on_the_results": {"notes": ["With 2% less and more volume (steps of 0.02 in ln V), and the shape and atoms relaxed, in the same magnetic order, the pressure changes by +4.54 and −4.14 GPa, which is a bulk modulus of 217 GPa.", "The integral of the spin density's size, which is 0.69 μB per atom, changes by −2.51% when squeezed and by +2.64% when stretched, so d ln m/d ln V is 1.29. The net moment doesn't change."]}, "run_times": {"this_property": ["r²SCAN relaxation in a fixed cell, 3 runs (4 atoms, 17×17×17 k-mesh, spin-polarised, 1 step): 13 to 19 s each on 16 vCPUs, summing to 50 s."]}}